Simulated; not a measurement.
{"formula": "Bi3ScS6", "space_group": "R-3", "property": "surface energy and band edges", "of": {"face": "(2 1 -3 4)", "termination": "Bi2S3, with S at 0.17 Å beneath it as cut"}, "method": {"name": "r²SCAN+rVV10 on a slab, with HSE06 for the band edges that are marked so", "program": "dft", "known_error": "In our tests on ten faces, ionisation energies were on average 0.4 eV off in HSE06 and 0.8 in r²SCAN, and up to 1.1 and 1.7 too low (MgO), and seven faces' affinities 0.3 and 0.4 eV off on average, and up to 0.9 and 1.2; the surface energy is untested."}, "notes": ["The cut breaks 7.7 Bi–S (2.67 to 2.99 Å) and 1.9 Sc–S (2.57 Å) bonds per nm², for the two new faces together.", "The slab is bare and stoichiometric. A learned potential (PET-OMat) chose its cut and starting positions, from which r²SCAN+rVV10 relaxed it, with its middle held. A reconstruction may have been missed.", "The remaining notes are on the crystal's structure and ground state.", "Without spin–orbit coupling, the gap in r²SCAN+rVV10 of a compound of Pb, Bi or Po can be far wider than the real one, as it is in PbTe and Bi₂Te₃.", "With spin–orbit coupling a gap in r²SCAN+rVV10 is usually too narrow, so it needn't be nearer the real one than the gap without."], "structure": {"cell": {"a": 11.742, "c": 13.084}, "sites": [["Bi", "18f", 0.0562, 0.2656, 0.1986], ["Sc", "3a", 0, 0, 0], ["Sc", "3b", 0, 0, 0.5], ["S", "18f", 0.0297, 0.1985, 0.3957], ["S", "18f", 0.0323, 0.1896, 0.8828]], "relaxed_in": "r²SCAN+rVV10", "starting_structure": "a calculated one from the Alexandria database", "slab": {"atoms": 160, "thickness_A": 19.9, "surface_cell": {"a": 8.06, "b": 25.95, "gamma": 87.8}}}, "values": {"surface_energy_J_per_m2": 0.48, "ionisation_energy_eV": 5.68, "electron_affinity_eV": 3.75, "ionisation_energy_hse06_eV": 5.91, "electron_affinity_hse06_eV": 3.56, "gap_at_face_eV": 1.93, "tensile_surface_stress_averaged_over_directions_N_per_m": 0.4, "outer_atoms_move_out_from_slab_middle_A": {"S": {"least": -0.44, "greatest": -0.02}, "Bi": -0.11}}, "ground_state": {"method": "r²SCAN+rVV10", "program": "dft", "energy_above_hull_meV_per_atom": 62, "magnetic_order": "none"}, "notes_on_the_results": {"notes": ["The values leave out spin–orbit coupling, which takes the crystal's gap from 1.93 to 1.43 eV, and can move both band edges."]}, "run_times": {"this_property": ["The learned potential PET-OMat, first guess at the structure, which DFT may not use (20 atoms): 7 s on 4 vCPUs (Intel Xeon).", "The learned potential PET-OMat, screening and relaxations of candidate slabs, 4 runs (at most 128 atoms): from 99 s (1 face) to 9.6 min (14 faces) on 16 vCPUs, summing to 15 min.", "r²SCAN+rVV10 relaxation in a fixed cell (40 atoms, 4 k-points, cell with vacuum, 6 steps): 98 s on 4 vCPUs (Intel Xeon 6975P-C).", "r²SCAN+rVV10 relaxation in a fixed cell, 7 runs (cell with vacuum): from 58 s (60 atoms, 4 k-points, 6 steps) to 5.0 min (160 atoms, 2 k-points, 9 steps) on 16 vCPUs (AMD EPYC), summing to 18 min.", "r²SCAN+rVV10 single point, 4 runs: from 9 s (20 atoms, 30 k-points) to 24 s (40 atoms, 6 k-points, cell with vacuum) on 4 vCPUs, summing to 64 s.", "r²SCAN+rVV10 single point, 16 runs: from 16 s (40 atoms, 4 k-points, cell with vacuum) to 4.1 min (160 atoms, 4 k-points, cell with vacuum) on 16 vCPUs (AMD EPYC), summing to 25 min.", "r²SCAN+rVV10 single point with band energies, 4 runs (cell with vacuum): from 63 s (60 atoms, 6 k-points, bands at 17 k-points) to 5.7 min (160 atoms, 4 k-points, bands at 10 k-points) on 16 vCPUs (AMD EPYC), summing to 16 min.", "r²SCAN+rVV10 single point with band energies (20 atoms, 3×3×3 k-mesh, bands at 1 k-point): 11 s on 4 vCPUs (AMD EPYC).", "HSE06 single point with band energies (20 atoms, 3×3×3 k-mesh, bands at 3 k-points): 39 s on 16 vCPUs (AMD EPYC).", "HSE06 single point (40 atoms, 4 k-points, cell with vacuum): 14 min on 16 vCPUs (AMD EPYC).", "HSE06 single point, 2 runs (100 atoms, cell with vacuum): 9.9 min (1 k-point) and 2.6 h (2 k-points) on 32 vCPUs.", "Together these used 113 vCPU-hours.", "These runs were for 6 cuts of its faces together."]}}